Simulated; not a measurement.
{"formula": "Cu6Hg3Sb4S12", "space_group": "R3", "property": "refractive index and optical absorption", "method": {"name": "r²SCAN by independent particles, moved to HSE06's gap, without excitons, local fields, phonons or spin–orbit coupling", "program": "dft", "known_error": "In our tests on 54 crystals with direct gaps over 1.2 eV, it missed the refractive index measured below the gap by 3% on average, while Abbe numbers were about a quarter too high, and absorption near the edge was often only half the measured."}, "notes": ["The onsets share the error of HSE06's gap. In our tests on 80 compounds of Cu or Ag, HSE06 missed the measured gap by 0.35 eV on average, and was usually too narrow.", "The remaining notes are on the crystal's structure and ground state.", "r²SCAN puts Cu's and Ag's filled d levels too high, so such a compound's gap is typically 0.6 to 1.1 eV too narrow, and can close."], "caution": "Some of these results are doubtful; see the notes after them.", "values": {"refractive_index_at_long_wavelengths": 3.22, "electronic_permittivity": 10.4, "refractive_index_at_589_nm": 3.9, "refractive_index_at_589_nm_by_polarisation": {"across c": 3.82, "along c": 4.05}, "birefringence_at_long_wavelengths": 0.016, "birefringence_at_589_nm": 0.236, "abbe_number": null, "onset_of_direct_absorption_at_1_per_μm_eV": 1.14, "onset_above_band_gap_eV": 0.03, "onset_of_direct_absorption_at_10_per_μm_eV": 1.79, "direct_absorption_at_589_nm_per_μm": 20, "efficiency_of_an_ideal_solar_cell_0.5_μm_thick_by_direct_absorption_percent": 31.8}, "structure": {"cell": {"a": 14.076, "c": 9.511}, "sites": [["Cu", "9b", 0.0305, 0.4386, 0], ["Cu", "9b", 0.0512, 0.8931, 0.6725], ["Hg", "9b", 0.106, 0.7443, 0.0066], ["Sb", "3a", 0, 0, 0.3059], ["Sb", "9b", 0.1657, 0.049, 0.9954], ["S", "9b", 0.027, 0.4236, 0.759], ["S", "9b", 0.0623, 0.8864, 0.4304], ["S", "9b", 0.1047, 0.764, 0.7312], ["S", "9b", 0.1899, 0.0612, 0.7392]], "relaxed_in": "r²SCAN", "starting_structure": "a calculated one from the Materials Project"}, "ground_state": {"method": "r²SCAN", "program": "dft", "energy_above_hull_meV_per_atom": 16, "magnetic_order": "none"}, "notes_on_the_results": {"notes": ["Every transition is moved up by 0.68 eV, which makes the least direct gap 1.11 eV, as in HSE06. That is also its band gap.", "The transition across r²SCAN's least direct gap, at Γ, is allowed: its Kane energy 2|p|²/m is 2.47 eV, as a mean over polarisations (3.7 across c and 0.00 along c). That is summed over the 2 transitions within about 0.03 eV of the lowest. Another strong transition lies only 0.07 eV higher, and isn't counted.", "The polarisations' onsets lie close together: their spread, from where one reaches 1 per μm to where all do, is 0.07 eV.", "Up to 8 eV, the mean ε₂, smoothed by 0.1 eV, has peaks of 9.5 at 3.2 eV, 8.2 at 4.8 eV and 7.6 at 6.8 eV.", "Light of 589 nm lies above the direct gap, so the index there is the real part of a complex one, which we haven't tested and which can change fast with the wavelength. The mean index doesn't rise from 656 nm to 486, where it is 3.76 and 3.46, so it has no Abbe number.", "Sunlight (AM1.5G) offers 44.1 mA/cm² above the band gap of 1.11 eV, of which a film 500 nm thick on a mirror, with no reflection at its front, absorbs 42.5. With only the radiative loss of a perfect absorber with that gap, a film's efficiency would be 31.8%. That is as uncertain as the absorption near the edge.", "The shift exceeds the gap that it corrects, so the strength of the absorption near the edge is uncertain. Local fields, which are strong in a molecule or a molecular ion, would lower the index most along its bonds, and can halve the birefringence.", "The remaining notes are on the crystal's structure and ground state.", "The ground state's band edges weren't searched for again with spin–orbit coupling, so its gap with that may be too wide."]}, "run_times": {"this_property": ["HSE06 single point with band energies (25 atoms, 3×3×3 k-mesh, bands at 4 k-points): 2.1 min on 16 vCPUs (AMD EPYC).", "r²SCAN single point with independent-particle optics (25 atoms, 4×4×4 k-mesh, 255 bands, k·p interpolation between the k-points): 45 s on 16 vCPUs (AMD EPYC).", "r²SCAN single point with independent-particle optics (25 atoms, 4×4×4 k-mesh, 1 k-point for the optics, 31 empty bands): 25 s on 16 vCPUs (AMD EPYC).", "Together these used 52 vCPU-minutes."]}}